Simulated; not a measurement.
{"case": "Ge in place of Si at the interface of CoSi₂(001) on Si(001), sevenfold", "method": "The results below are calculated by density functional theory, and not measured. Each follows the name of its functional. The learned potential PET-MAD relaxed 227 starting structures. From its lowest, r²SCAN in our DFT code (PAW, 500 eV, Gaussian smearing of 0.1 eV) relaxed 16 to 0.02 eV/Å on a shifted 3×3 k-mesh, and gave the listed sites' values on 6×6. The slab has a dipole correction. Its two ends are held, at the distance that PET-MAD's relaxation or else the clean cell gave, unless r²SCAN's stress across it was over 0.3 GPa and so reset that. HSE06, also in our DFT code, ran on the whole cell at r²SCAN's structures. Its value is its difference from r²SCAN on 4×4, added to r²SCAN's. Taking that on 3×3 instead moves the energies and shifts that are given by up to 0.01 eV. For 4 of HSE06's sites our DFT code warned that a state with a gap or unpaired electrons might lie lower, which wasn't pursued. Band edges are the bulk crystal's in the same functional, placed in the cell by the potential at its atoms. For the lower density, only each region's lowest site, and any undistorted rival of a distorted one, were relaxed again by r²SCAN in a wider cell, with spin where they had it and values on 3×3. The meshes leave a change of under about 0.03 eV between the densities unresolved. A site has spin only where a moment is given. Nothing has spin–orbit coupling.", "check_against_measurements": "This method failed its check against measurements: r²SCAN missed 14 segregation and partition energies at silicides and germanides by 0.46 eV (root mean square), against 0.28 eV for guessing zero, though nearly all of those rest on one study each and about half weren't at equilibrium. Its shifts at the lowest site missed 22 measured changes in the effective barrier, mostly at unknown densities of dopant, by 0.26 eV, against 0.29 eV for guessing no change, and had the right sign for only 11 of the 15 that were 0.1 eV or more. No measurement tested the segregation energy from the semiconductor's interior, which site is lowest, the barriers themselves, or any value in HSE06 or at the lower density.", "numerical_checks": "In 24 cases at contacts, r²SCAN single points in VASP came within 0.08 eV of our DFT code's for one segregation energy each and any shift, and a finer k-mesh moved those by up to 0.04 eV. A longer search found no lower site for that energy but for a form of Se in Si that only a dense sheet can take. A slab thinner by a fifth moved four dopants' energies at one contact by up to 0.07 eV from the semiconductor's interior and 0.13 eV from the metal's.", "limits": "This is one ordered interface at 0 K, with one dopant atom in each cell. It has no steps, dislocations, vacancies, clusters or second phases, which can dominate a real sample, and nothing tests whether so much of the dopant would dissolve.", "interface": "Calculated figures here are r²SCAN's, unless another method is named. CoSi₂ (fluorite type, space group Fm-3m, with a = 5.32 Å before straining) is laid with its (001) face on Si(001), and its [1 0 0] direction along the semiconductor's [1 0 0]. The semiconductor has r²SCAN's own lattice, and the contact is strained to fit it, by +2.4% both along that direction and across it. That leaves it under a mean tension of 3.8 GPa, which a relaxed film lacks. That stress lowers a dopant's energy inside the contact by about 0.12 eV for each 5 Å³ that it adds, and does the opposite for one that shrinks the crystal. The Si ends in a plane of 4 Si, with 2 bonds between those atoms. The next plane has 4 Co, and the one over it 8 Si. The bonds from the semiconductor to the contact, up to 1.2 times the sum of the covalent radii, are 12 Si–Co of 2.31 to 2.33 Å and 4 Si–Si of 2.48 Å. Each Co atom at the interface has seven Si neighbours. The slab has 30 Å of the semiconductor under 14 Å of the contact. The contact's far face is held on the strained crystal's sites, and is bare. Hydrogen closes every bond of the semiconductor's far face. The learned potential PET-MAD searched over where each crystal ends and how the two lie, with single atoms of Co and Si added or removed, and r²SCAN relaxed 10 of its lowest structures. This one was picked for its whole plane of sevenfold Co, and lay about 0.1 J/m² over the lowest. Short anneals with that potential then found no lower arrangement of the same atoms. The search may have missed a lower structure, and kept only abrupt ones, so any mixing or further reaction of the two crystals is left out. The structure wasn't compared with a measured one.", "definitions": "The segregation energy is that of the cell with Ge on the lowest site found at the interface, less that with it on the lowest found in one side's interior, both in place of Si. It is negative where the dopant prefers the interface, which reaches from about 3.8 Å under the boundary to 3.8 Å over it. The boundary is the height at which Si, below, meets CoSi₂. The energies in sites count from that lowest site at the interface. Every cell is neutral and has one dopant, so in an interior too the dopants form a sheet. Its carriers can pass to the other side, 1 to 2 nm away, so that reference isn't a bulk crystal's at a set Fermi level. The shift is the doped cell's barrier for electrons less the clean cell's, from the electrostatic potential at the deep atoms of each side, so that it includes any band bending in the first 1 to 2 nm. The barrier for holes changes by as much the other way. A barrier lies between the Fermi level and a band edge of bulk Si, and is negative where the Fermi level is in that band. Ge was also tried in place of Co or as an interstitial, with DFT only where the potential put that near the lowest. Sites that replace different atoms are compared at the chemical potentials that the crystals Si and CoSi₂ set.", "warnings": ["In r²SCAN the fit leaves CoSi₂ under a mean tension of 3.8 GPa, which can move a misfitting dopant's energy there by tenths of an eV from a relaxed film's."], "dopant_density_in_1e14_per_cm2": 1.69, "segregation_energy_eV": {"from the interior of Si": {"r2SCAN": -0.02, "HSE06": -0.03}, "from the interior of CoSi₂": {"r2SCAN": -0.69, "HSE06": -0.62}}, "electron_barrier_shift_eV": {"r2SCAN": -0.01, "HSE06": 0.0}, "lowest_site_at_the_interface": {"relaxed_in": "r2SCAN", "place": "the third atomic layer of Si", "sort": "in place of Si", "height_over_the_boundary_A": -3.1, "neighbours": "4 Si at 2.39 to 2.40 Å", "replaces_atom": 90}, "partition_energy_eV": {"inside CoSi₂ less inside Si": {"r2SCAN": 0.66, "HSE06": 0.59}}, "barriers_eV": {"r2SCAN": {"clean": {"for electrons": 0.49, "for holes": 0.28}, "doped": {"for electrons": 0.48, "for holes": 0.29}}, "HSE06": {"clean": {"for electrons": 0.68, "for holes": 0.47}, "doped": {"for electrons": 0.68, "for holes": 0.47}}}, "at_a_lower_density_in_r2SCAN": {"dopant_density_in_1e14_per_cm2": 0.84, "segregation_energy_eV": {"from the interior of Si": -0.02, "from the interior of CoSi₂": -0.69}, "electron_barrier_shift_eV": 0.0, "neighbours_at_the_interface": "4 Si at 2.39 to 2.40 Å"}, "sites": [{"relaxed_in": "r2SCAN", "place": "the interior of Si", "sort": "in place of Si", "height_over_the_boundary_A": -16.8, "neighbours": "4 Si at 2.39 Å", "replaces_atom": 43, "counts_as_the_interface": false, "energy_eV": {"r2SCAN": 0.02, "HSE06": 0.03}}, {"relaxed_in": "r2SCAN", "place": "the seventh atomic layer of Si", "sort": "in place of Si", "height_over_the_boundary_A": -8.6, "neighbours": "4 Si at 2.39 Å", "replaces_atom": 60, "counts_as_the_interface": false, "energy_eV": {"r2SCAN": 0.02}}, {"relaxed_in": "r2SCAN", "place": "the third atomic layer of Si", "sort": "in place of Si", "height_over_the_boundary_A": -3.2, "neighbours": "4 Si at 2.39 to 2.41 Å", "replaces_atom": 86, "counts_as_the_interface": true, "energy_eV": {"r2SCAN": 0.03, "HSE06": 0.04}, "electron_barrier_shift_eV": {"r2SCAN": -0.03, "HSE06": -0.03}}, {"relaxed_in": "r2SCAN", "place": "the third atomic layer of Si", "sort": "in place of Si", "height_over_the_boundary_A": -3.1, "neighbours": "4 Si at 2.39 to 2.40 Å", "replaces_atom": 90, "counts_as_the_interface": true, "energy_eV": {"r2SCAN": 0.0, "HSE06": 0.0}, "electron_barrier_shift_eV": {"r2SCAN": -0.01, "HSE06": 0.0}}, {"relaxed_in": "r2SCAN", "place": "the second atomic layer of Si", "sort": "in place of Si", "height_over_the_boundary_A": -1.9, "neighbours": "4 Si at 2.38 to 2.46 Å and 1 Co at 2.42 Å", "replaces_atom": 87, "counts_as_the_interface": true, "energy_eV": {"r2SCAN": 0.14}, "electron_barrier_shift_eV": {"r2SCAN": -0.05}}, {"relaxed_in": "r2SCAN", "place": "the first atomic layer of Si", "sort": "in place of Si", "height_over_the_boundary_A": -0.6, "neighbours": "2 Co at 2.38 Å and 4 Si at 2.43 to 2.57 Å", "replaces_atom": 88, "counts_as_the_interface": true, "energy_eV": {"r2SCAN": 0.31}, "electron_barrier_shift_eV": {"r2SCAN": -0.02}}, {"relaxed_in": "r2SCAN", "place": "the interior of CoSi₂", "sort": "in place of Si", "height_over_the_boundary_A": 9.6, "neighbours": "4 Co at 2.36 to 2.37 Å and 2 Si at 2.63 to 2.64 Å", "replaces_atom": 149, "counts_as_the_interface": false, "energy_eV": {"r2SCAN": 0.69, "HSE06": 0.62}}], "change_in_an_electrons_potential_energy": {"about": "In r²SCAN, with the dopant on that lowest site: the median over the other atoms in slices of 4 Å, against the deep atoms of Si.", "height_over_the_boundary_A": [-30, -26, -22, -18, -14, -10, -6, -2, 2, 6, 10, 14], "eV": [0.0, 0.0, 0.0, 0.0, 0.0, 0.0, 0.0, 0.01, 0.01, 0.01, 0.0, 0.01]}, "structures": {"about": "Cartesian positions in Å, both relaxed in r²SCAN. The doped one has the lowest site at the interface, and began from PET-MAD's relaxed structure. Atoms count from 1.", "cell": [[7.6993, 0.0, 0.0], [0.0, 7.6993, 0.0], [0.0, 0.0, 59.48]], "boundary_z": 38.18, "held_atoms": [1, 2, 9, 10, 17, 18, 25, 26, 33, 34, 35, 36, 37, 38, 39, 40, 146, 147, 148, 154, 155, 156, 162, 163, 164, 170, 171, 172], "clean": ["Si 1.599 5.771 7.873", "Si 1.946 7.696 9.159", "Si 3.868 3.846 10.517", "Si 3.832 5.771 11.877", "Si 5.757 1.921 13.237", "Si 5.760 3.846 14.598", "Si 7.685 7.695 15.959", "Si 7.686 1.921 17.321", "Si 1.598 1.921 7.873", "Si 1.947 3.846 9.159", "Si 3.867 7.696 10.517", "Si 3.832 1.921 11.877", "Si 5.757 5.771 13.238", "Si 5.760 7.696 14.598", "Si 7.686 3.845 15.959", "Si 7.686 5.770 17.320", "Si 5.449 5.771 7.873", "Si 5.796 7.695 9.159", "Si 0.018 3.846 10.518", "Si 7.681 5.771 11.877", "Si 1.907 1.921 13.237", "Si 1.911 3.846 14.598", "Si 3.836 7.695 15.959", "Si 3.837 1.921 17.321", "Si 5.449 1.921 7.873", "Si 5.797 3.846 9.158", "Si 0.018 7.695 10.518", "Si 7.681 1.921 11.877", "Si 1.907 5.771 13.238", "Si 1.911 7.696 14.598", "Si 3.836 3.845 15.959", "Si 3.837 5.770 17.320", "H 0.125 5.770 7.671", "H 2.165 5.771 6.500", "H 2.165 1.922 6.500", "H 0.125 1.922 7.671", "H 3.975 5.770 7.671", "H 6.015 5.771 6.500", "H 3.975 1.921 7.671", "H 6.015 1.921 6.500", "Si 1.912 5.770 18.681", "Si 1.913 7.694 20.043", "Si 3.838 3.846 21.404", "Si 3.840 5.770 22.767", "Si 5.765 1.920 24.123", "Si 5.766 3.842 25.487", "Si 7.691 7.698 26.848", "Si 7.692 1.920 28.217", "Si 1.918 5.770 29.559", "Si 1.920 7.683 30.931", "Si 3.845 3.857 32.292", "Si 1.912 1.920 18.682", "Si 1.913 3.846 20.042", "Si 3.838 7.694 21.404", "Si 3.840 1.920 22.763", "Si 5.765 5.770 24.129", "Si 5.766 7.697 25.487", "Si 7.691 3.841 26.848", "Si 7.692 5.770 28.201", "Si 1.918 1.920 29.581", "Si 1.920 3.857 30.931", "Si 3.845 7.683 32.292", "Si 5.762 5.770 18.681", "Si 5.763 7.694 20.043", "Si 7.688 3.846 21.404", "Si 7.689 5.770 22.767", "Si 1.915 1.920 24.123", "Si 1.916 3.842 25.487", "Si 3.841 7.699 26.848", "Si 3.843 1.920 28.217", "Si 5.768 5.770 29.559", "Si 5.769 7.682 30.931", "Si 7.694 3.857 32.292", "Si 5.762 1.921 18.682", "Si 5.763 3.846 20.043", "Si 7.688 7.694 21.404", "Si 7.689 1.920 22.763", "Si 1.915 5.770 24.128", "Si 1.916 7.697 25.487", "Si 3.842 3.841 26.848", "Si 3.843 5.770 28.201", "Si 5.768 1.920 29.581", "Si 5.769 3.857 30.931", "Si 7.694 7.683 32.292", "Si 3.846 5.770 33.680", "Si 5.771 1.920 34.978", "Si 5.773 3.821 36.381", "Si 7.698 0.709 37.637", "Si 3.846 1.920 33.625", "Si 5.771 5.770 35.058", "Si 5.773 0.019 36.381", "Si 7.698 3.131 37.637", "Si 7.696 5.770 33.680", "Si 1.921 1.920 34.978", "Si 1.923 3.821 36.381", "Si 3.848 0.709 37.637", "Si 7.696 1.920 33.625", "Si 1.921 5.770 35.058", "Si 1.923 0.019 36.381", "Si 3.848 3.131 37.637", "Co 5.773 3.785 38.724", "Si 7.698 3.821 40.020", "Si 5.776 5.769 39.961", "Co 3.849 1.920 41.366", "Si 5.774 1.919 42.620", "Si 3.850 3.871 42.597", "Co 1.926 7.679 43.889", "Co 5.773 0.054 38.724", "Si 7.698 0.018 40.020", "Si 5.774 1.920 40.096", "Co 3.851 5.769 41.255", "Si 5.775 5.769 42.556", "Si 3.850 7.667 42.597", "Co 1.926 3.858 43.888", "Co 1.924 3.786 38.724", "Si 3.849 3.821 40.020", "Si 1.926 5.769 39.961", "Co 7.699 1.919 41.366", "Si 1.925 1.919 42.620", "Si 7.700 3.871 42.597", "Co 5.775 7.679 43.889", "Co 1.924 0.054 38.724", "Si 3.849 0.018 40.020", "Si 1.925 1.920 40.096", "Co 7.700 5.769 41.256", "Si 1.926 5.769 42.556", "Si 7.700 7.667 42.597", "Co 5.775 3.858 43.888", "Si 3.850 -0.003 45.192", "Si 1.925 1.919 45.200", "Co 7.700 5.769 46.493", "Si 3.850 3.841 45.192", "Si 1.925 5.769 45.202", "Co 7.700 1.919 46.500", "Si 7.700 -0.003 45.192", "Si 5.775 1.919 45.200", "Co 3.850 5.769 46.493", "Si 7.700 3.841 45.192", "Si 5.775 5.769 45.202", "Co 3.850 1.919 46.500", "Si 1.925 5.768 47.794", "Si 7.699 7.688 47.800", "Co 5.775 3.844 49.102", "Si 7.699 3.842 50.396", "Si 5.774 5.768 50.394", "Co 3.849 1.918 51.686", "Si 5.774 1.919 52.980", "Si 3.849 3.843 52.980", "Si 1.925 1.919 47.794", "Si 7.699 3.849 47.800", "Co 5.775 7.693 49.102", "Si 7.699 7.694 50.396", "Si 5.774 1.919 50.393", "Co 3.849 5.768 51.686", "Si 5.774 5.768 52.980", "Si 3.849 7.693 52.980", "Si 5.775 5.768 47.794", "Si 3.850 7.688 47.800", "Co 1.925 3.844 49.102", "Si 3.850 3.842 50.396", "Si 1.924 5.768 50.394", "Co 0.000 1.918 51.686", "Si 1.924 1.919 52.980", "Si 0.000 3.843 52.980", "Si 5.775 1.919 47.795", "Si 3.850 3.849 47.800", "Co 1.925 7.693 49.102", "Si 3.850 7.694 50.396", "Si 1.924 1.919 50.393", "Co 0.000 5.768 51.686", "Si 1.924 5.768 52.980", "Si 0.000 7.693 52.980"], "doped": ["Si 1.599 5.771 7.826", "Si 1.946 7.696 9.111", "Si 3.868 3.846 10.471", "Si 3.831 5.771 11.832", "Si 5.756 1.921 13.194", "Si 5.759 3.846 14.556", "Si 7.684 7.695 15.918", "Si 7.684 1.921 17.281", "Si 1.598 1.921 7.826", "Si 1.947 3.846 9.111", "Si 3.867 7.695 10.471", "Si 3.831 1.921 11.832", "Si 5.756 5.771 13.194", "Si 5.759 7.695 14.556", "Si 7.684 3.845 15.918", "Si 7.684 5.770 17.280", "Si 5.449 5.771 7.826", "Si 5.796 7.695 9.111", "Si 0.018 3.846 10.472", "Si 7.681 5.771 11.833", "Si 1.906 1.921 13.194", "Si 1.909 3.845 14.556", "Si 3.834 7.695 15.918", "Si 3.834 1.921 17.281", "Si 5.449 1.921 7.826", "Si 5.797 3.846 9.111", "Si 0.017 7.695 10.472", "Si 7.681 1.921 11.832", "Si 1.906 5.770 13.194", "Si 1.909 7.695 14.556", "Si 3.834 3.845 15.918", "Si 3.834 5.770 17.280", "H 0.125 5.770 7.623", "H 2.165 5.771 6.453", "H 2.165 1.922 6.453", "H 0.125 1.922 7.624", "H 3.975 5.770 7.623", "H 6.015 5.771 6.453", "H 3.975 1.921 7.623", "H 6.015 1.921 6.453", "Si 1.910 5.770 18.642", "Si 1.910 7.694 20.005", "Si 3.835 3.846 21.367", "Si 3.835 5.770 22.731", "Si 5.760 1.920 24.089", "Si 5.761 3.843 25.453", "Si 7.685 7.697 26.816", "Si 7.684 1.920 28.183", "Si 1.912 5.770 29.530", "Si 1.913 7.689 30.896", "Si 3.832 3.851 32.263", "Si 1.910 1.920 18.643", "Si 1.910 3.846 20.005", "Si 3.835 7.694 21.367", "Si 3.835 1.920 22.728", "Si 5.761 5.770 24.092", "Si 5.761 7.696 25.452", "Si 7.685 3.842 26.816", "Si 7.685 5.769 28.172", "Si 1.912 1.920 29.541", "Si 1.912 3.850 30.896", "Si 3.832 7.688 32.263", "Si 5.759 5.770 18.642", "Si 5.760 7.694 20.005", "Si 7.685 3.846 21.367", "Si 7.686 5.770 22.731", "Si 1.911 1.920 24.090", "Si 1.911 3.843 25.455", "Si 3.838 7.697 26.816", "Si 3.840 1.920 28.183", "Si 5.761 5.770 29.533", "Si 5.762 7.683 30.907", "Si 7.692 3.851 32.263", "Si 5.759 1.921 18.643", "Si 5.760 3.846 20.005", "Si 7.685 7.694 21.367", "Si 7.685 1.920 22.728", "Si 1.911 5.770 24.094", "Si 1.911 7.697 25.455", "Si 3.837 3.842 26.816", "Si 3.837 5.770 28.172", "Si 5.762 1.920 29.554", "Si 5.762 3.856 30.907", "Si 7.693 7.688 32.263", "Si 3.811 5.769 33.638", "Si 5.762 1.920 34.962", "Si 5.765 3.799 36.384", "Si 7.692 0.709 37.636", "Si 3.834 1.920 33.609", "Ge 5.763 5.770 35.036", "Si 5.764 0.041 36.383", "Si 7.693 3.130 37.636", "Si 7.715 5.770 33.637", "Si 1.912 1.920 34.968", "Si 1.915 3.822 36.372", "Si 3.835 0.709 37.636", "Si 7.689 1.920 33.609", "Si 1.914 5.770 35.042", "Si 1.915 0.017 36.372", "Si 3.837 3.130 37.635", "Co 5.765 3.786 38.721", "Si 7.690 3.824 40.017", "Si 5.768 5.769 39.959", "Co 3.842 1.919 41.361", "Si 5.767 1.919 42.616", "Si 3.844 3.870 42.594", "Co 1.919 7.680 43.887", "Co 5.764 0.053 38.721", "Si 7.690 0.015 40.017", "Si 5.767 1.919 40.090", "Co 3.843 5.769 41.256", "Si 5.768 5.769 42.555", "Si 3.844 7.668 42.594", "Co 1.919 3.857 43.887", "Co 1.915 3.791 38.718", "Si 3.840 3.823 40.017", "Si 1.918 5.769 39.960", "Co 7.692 1.919 41.361", "Si 1.917 1.919 42.616", "Si 7.694 3.870 42.595", "Co 5.769 7.680 43.886", "Co 1.914 0.049 38.719", "Si 3.839 0.015 40.017", "Si 1.917 1.920 40.089", "Co 7.693 5.769 41.256", "Si 1.918 5.769 42.556", "Si 7.694 7.668 42.594", "Co 5.769 3.858 43.886", "Si 3.845 -0.003 45.190", "Si 1.920 1.919 45.198", "Co 7.695 5.768 46.491", "Si 3.844 3.841 45.190", "Si 1.921 5.769 45.200", "Co 7.695 1.919 46.498", "Si 7.694 -0.003 45.190", "Si 5.770 1.919 45.198", "Co 3.846 5.769 46.491", "Si 7.694 3.841 45.190", "Si 5.770 5.769 45.200", "Co 3.846 1.919 46.498", "Si 1.921 5.768 47.792", "Si 7.697 7.688 47.798", "Co 5.772 3.844 49.101", "Si 7.697 3.841 50.395", "Si 5.774 5.768 50.393", "Co 3.849 1.918 51.686", "Si 5.774 1.919 52.980", "Si 3.850 3.843 52.980", "Si 1.921 1.919 47.793", "Si 7.697 3.849 47.798", "Co 5.772 7.692 49.101", "Si 7.697 7.694 50.395", "Si 5.774 1.918 50.393", "Co 3.849 5.768 51.686", "Si 5.774 5.768 52.980", "Si 3.850 7.693 52.980", "Si 5.771 5.768 47.792", "Si 3.847 7.688 47.798", "Co 1.923 3.844 49.101", "Si 3.848 3.842 50.395", "Si 1.924 5.768 50.393", "Co 0.000 1.918 51.686", "Si 1.924 1.919 52.980", "Si 0.000 3.843 52.980", "Si 5.771 1.919 47.793", "Si 3.847 3.849 47.798", "Co 1.922 7.692 49.101", "Si 3.847 7.694 50.395", "Si 1.924 1.918 50.393", "Co 0.000 5.768 51.686", "Si 1.924 5.768 52.980", "Si 0.000 7.693 52.980"]}, "run_times": ["r²SCAN relaxation in our DFT code, 22 runs (172 to 344 atoms): 177 to 516 s each on 16 vCPUs (AMD EPYC).", "search of the dopant's sites with the learned potential PET-MAD (172 atoms): 570 s on 16 vCPUs (Intel Xeon).", "r²SCAN single point in our DFT code, 25 runs (2 to 344 atoms): 3 to 664 s each on 16 vCPUs (AMD EPYC).", "run in our DFT code that needed a larger machine (172 atoms): 458 s on 32 vCPUs (AMD EPYC).", "HSE06 single point in our DFT code, 5 runs (172 atoms): 481 to 622 s each on 60 vCPUs (Intel Xeon).", "HSE06 single point in our DFT code, 5 runs (172 atoms): 304 to 421 s each on 32 vCPUs (AMD EPYC).", "r²SCAN single point in our DFT code, 3 runs (344 atoms): 334 to 359 s each on 32 vCPUs (AMD EPYC).", "r²SCAN band edges of a bulk crystal in our DFT code, 2 runs (2 atoms): 5 s each on 16 vCPUs (AMD EPYC).", "HSE06 band edges of a bulk crystal in our DFT code (2 atoms): 7 s on 16 vCPUs (AMD EPYC)."]}